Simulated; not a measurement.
{"formula": "Y4Bi2SbAs", "space_group": "P2/m", "property": "Mössbauer parameters", "of": {"nucleus": "121Sb"}, "method": {"name": "r²SCAN+rVV10", "program": "dft", "known_error": "In our tests its isomer shifts missed 16 measured ones by 0.5 mm/s on average, and its quadrupole couplings missed 83 measured ones of various elements, three of them Sb's, by 10% in the median."}, "notes": ["The parameters are for atoms at rest. Velocities are for the γ ray of 37.13 keV. The coupling is eQVzz, for the ground level's tabulated quadrupole moment Q of −543 mb (Stone, IAEA, INDC(NDS)-0833, 2021).", "The isomer shift is against InSb, from the density at the nucleus by a straight line that is fitted to the measured shifts of 16 sites. In our tests that line put InSb itself at +0.47 mm/s, and not at zero. How well it ranks similar crystals hasn't been tested.", "Spin–orbit coupling is left out, which can move the gradients at and beside Bi and Sb. In our tests it moved some heavy elements' by next to nothing, and Bi's in Bi₂Se₃ by over half."], "caution": "Some of these results are doubtful; see the notes after them.", "values": {"sites": {"Sb": {"isomer_shift_mm_per_s": 1.5, "quadrupole_coupling_mm_per_s": 0.49, "Vzz_1e21_V_per_m2": -1.11, "asymmetry": 0.63, "Vzz_axis": "along c"}}}, "structure": {"cell": {"a": 7.518, "b": 4.332, "c": 7.542, "beta": 109.32}, "sites": [["Y", "2m", 0.2546, 0, 0.7389], ["Y", "2n", 0.2631, 0.5, 0.2662], ["Bi", "1a", 0, 0, 0], ["Bi", "1e", 0.5, 0.5, 0], ["Sb", "1f", 0, 0.5, 0.5], ["As", "1g", 0.5, 0, 0.5]], "relaxed_in": "r²SCAN+rVV10", "starting_structure": "a calculated one from the Alexandria database"}, "ground_state": {"method": "r²SCAN+rVV10", "program": "dft", "energy_above_hull_meV_per_atom": 28, "magnetic_order": "none"}, "notes_on_the_results": {"notes": ["At Sb, a coarser mesh of k-points changes the quadrupole coupling by 0.05 mm/s.", "By Löwdin's projections, Sb's valence shell holds 1.51 s and 4.01 p electrons, of which the p orbital along the axis of Vzz holds 1.34 electrons, and the two across it 1.33 each on average. These counts move charge from anions to cations, so they compare only between sites with like neighbours, and to about 0.03 electron. In our tests an imbalance of under 0.2 electron followed the gradient poorly. In a few test crystals an s electron was worth about −19 mm/s of shift, and a p electron +1."]}, "run_times": {"this_property": ["r²SCAN+rVV10 single point with electric field gradients, 2 runs (8 atoms): 23 s (864 k-points) and 34 s (1,760 k-points) on 16 vCPUs (AMD EPYC).", "r²SCAN+rVV10 single point (8 atoms, 384 k-points): 19 s on 16 vCPUs (AMD EPYC).", "Together these used 20 vCPU-minutes."]}}